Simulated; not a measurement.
{"formula": "CoTcF6", "space_group": "R-3", "property": "magnetic ground state among collinear orders", "method": {"name": "r²SCAN+U (U = 2.3 eV on Co)", "program": "dft", "known_error": "On oxides and halides with a U in our tests, it told rightly whether a magnet has a net moment or is an antiferromagnet in 158 of 184, missed measured ordered moments by 0.3 μB on average, and gave an order to 10 of 11 that really have none. Its competing phases and elements may have used any of our builds. Put on one zero, their energies agreed within 0.13 meV per atom in nine of ten, but about one magnetic run in fifty ended in another state."}, "notes": ["The moments are spins alone, and a site's is that within a sphere whose radius is about 0.4 of its atom's shortest bond. That holds only a third to three quarters of a 4d or 5d ion's spin."], "caution": "Some of these results are doubtful; see the notes after them.", "values": {"magnetic_order": "ferrimagnetic", "kind_of_order_is_decided_in_this_method": true, "net_moment_μB_per_formula_unit": 0.0, "site_moments_μB": {"Co": 2.64, "Tc": -1.72, "F": -0.04}, "list_of_orders": [{"order": "the ground state's order (spins opposed in all of the Co–Tc pairs at 3.75 Å, none of the Co–Co pairs at 5.14 Å and none of the Tc–Tc pairs at 5.14 Å)", "energy_meV_per_magnetic_atom": -28}, {"order": "spins opposed in 2/3 of the Co–Tc pairs at 3.75 Å, 2/3 of the Co–Co pairs at 5.14 Å and 2/3 of the Tc–Tc pairs at 5.14 Å", "energy_meV_per_magnetic_atom": -18.6}, {"order": "spins opposed in half of the Co–Tc pairs at 3.75 Å, 2/3 of the Co–Co pairs at 5.14 Å and 2/3 of the Tc–Tc pairs at 5.14 Å", "energy_meV_per_magnetic_atom": -14.2}, {"order": "parallel spins", "energy_meV_per_magnetic_atom": 0}]}, "structure": {"cell": {"a": 5.14, "c": 13.727}, "sites": [["Co", "3a", 0, 0, 0], ["Tc", "3b", 0, 0, 0.5], ["F", "18f", 0.0099, 0.3759, 0.2486]], "relaxed_in": "r²SCAN+U (U = 2.3 eV on Co)", "starting_structure": "a calculated one from the Alexandria database"}, "ground_state": {"method": "r²SCAN+U", "program": "dft", "energy_above_hull_meV_per_atom": 0}, "notes_on_the_results": {"notes": ["By their coarse meshes of k-points, the list's energies can be several meV off.", "Spins are opposed in all of the Co–Tc pairs at 3.75 Å and in none of the Co–Co pairs at 5.14 Å. The pairs that F bridges at over 140° are Co–F–Tc at 3.75 Å (141°), all opposed.", "This is the lowest state found from nine collinear starts. The list's distances and energies, per Co or Tc atom, are from rougher runs with fewer k-points, on the structure relaxed from parallel spins. With the full k-points, and relaxed only where that promised a gain, this state lies 28 meV per Co or Tc atom below parallel spins. Relaxing this order promised next to no gain, so its structure is the one to which the parallel start relaxed. The list leaves out further states, from −14.1 up.", "The electrons with a U may settle in several states, and this is the lowest that a search found in this cell. A run that starts from free atoms' orbitals, with high parallel spins, ends instead in a metal. That lies 123 meV per atom above the lowest state that a search of the orbitals finds, with both on a starting guess that a learned potential had relaxed and DFT hadn't.", "The crystal has moments on Tc, which has no U, and in our tests on such compounds the gap in r²SCAN+U was typically a third of HSE06's."]}}